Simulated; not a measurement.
{"formula": "PbGaO2Cl", "space_group": "P2_1/m", "property": "electric field gradients and quadrupole couplings", "method": {"name": "r²SCAN+rVV10", "program": "dft", "known_error": "In our tests on 74 crystals, 83 quadrupole couplings of various elements lay typically 10% from the measured ones, and within 25% four times in five, though small ones can be far off."}, "notes": ["The gradients are for atoms at rest. Vzz is the tensor's principal value of largest size. A coupling is the size of eQVzz/h, for the isotope's tabulated quadrupole moment Q (Stone, IAEA, INDC(NDS)-0833, 2021). A site's number counts its element's sites in the structure's order.", "Spin–orbit coupling is left out, which can move the gradients at and beside Pb. In our tests it moved some heavy elements' by next to nothing, and Bi's in Bi₂Se₃ by over half.", "We haven't compared a gradient at Pb with measurement, so the known error doesn't cover it.", "The remaining notes are on the crystal's structure and ground state.", "The gap in r²SCAN+rVV10 is typically 20 to 30% too narrow, by our tests.", "With spin–orbit coupling a gap in r²SCAN+rVV10 is usually too narrow, so it needn't be nearer the real one than the gap without."], "caution": "The crystal's structure or ground state is in some doubt; see the notes after the results.", "structure": {"cell": {"a": 6.313, "b": 3.83, "c": 7.608, "beta": 90.5}, "sites": [["Pb", "2e", 0.2265, 0.25, 0.1017], ["Ga", "2e", 0.0766, 0.25, 0.6334], ["O", "2e", 0.9746, 0.25, 0.8641], ["O", "2e", 1.018, 0.25, 0.3875], ["Cl", "2e", 0.4261, 0.25, 0.6845]], "relaxed_in": "r²SCAN+rVV10", "starting_structure": "a calculated one from the Alexandria database"}, "values": {"sites": {"Pb": {"Vzz_1e21_V_per_m2": 27.1, "asymmetry": 0.59}, "Ga": {"Vzz_1e21_V_per_m2": -9.08, "asymmetry": 0.51, "isotope": "69Ga", "quadrupole_coupling_size_MHz": 37.6, "highest_NQR_line_MHz": 19.6}, "O1": {"Vzz_1e21_V_per_m2": 2.75, "asymmetry": 0.01, "isotope": "17O", "quadrupole_coupling_size_MHz": 1.7, "highest_NQR_line_MHz": 0.51}, "O2": {"Vzz_1e21_V_per_m2": -3.83, "asymmetry": 0.24, "isotope": "17O", "quadrupole_coupling_size_MHz": 2.37, "highest_NQR_line_MHz": 0.704}, "Cl": {"Vzz_1e21_V_per_m2": 14.5, "asymmetry": 0.08, "Vzz_axis": "towards a neighbouring Ga", "isotope": "35Cl", "quadrupole_coupling_size_MHz": 28.7, "highest_NQR_line_MHz": 14.4}}}, "ground_state": {"method": "r²SCAN+rVV10", "program": "dft", "energy_above_hull_meV_per_atom": 125, "magnetic_order": "none"}, "notes_on_the_results": {"notes": ["By Löwdin's projections, Cl's p orbital along the axis of Vzz holds 1.65 electrons, and the two across it 1.90 each on average. These counts move charge from anions to cations, so they compare only between sites with like neighbours, and to about 0.03 electron. In our tests such counts followed large changes of a gradient, but not always those of about 10%.", "The remaining notes are on the crystal's structure and ground state.", "The crystal's relaxation moved far from the starting structure."]}, "run_times": {"this_property": ["r²SCAN+rVV10 single point with electric field gradients (10 atoms, 210 k-points): 24 s on 4 vCPUs (Intel Xeon).", "r²SCAN+rVV10 single point (10 atoms, 210 k-points): 26 s on 4 vCPUs (Intel Xeon).", "Together these used 3.3 vCPU-minutes."]}}